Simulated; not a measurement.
{"material": "amorphous Sc₀.₇Si₀.₃O₁.₆₅ on Si", "family": "amorphous insulators on silicon, germanium and other cubic channels", "design": {"channel": "Si", "host": "Sc", "guest": "Si", "share": 0.3, "nitrogen": 0}, "what": "one cell of amorphous Sc₀.₇Si₀.₃O₁.₆₅", "formula": "Sc28O66Si12", "method": "Quenched from the melt with the learned potential PET-MAD, which also gave the vibrations, and relaxed with its cell in r²SCAN (our DFT code). The gap with vibrations is from one snapshot, so its difference from the gap at rest is noisy. A gap is at Γ. It passes over one filled level for every 20 anions, and up to as many empty ones that are spread over fewer than ten atoms. The number of empty levels that are passed over is 2 in r²SCAN, 1 in HSE06, and in dielectric-dependent PBE0 1 at rest and 0 in the snapshot. So those four gaps may not all end on the same level. With no empty level passed over in each, and the same filled ones, the gaps would be 4.41, 5.70, 6.87 and 6.88 eV. Our DFT code is version 0.2.0, and VASP is version 6.6.1, in our patched build r10. PET-MAD gives forces in two ways, as the gradient of its energy and by a quicker direct prediction, which needn't agree with it. This cell was quenched with the gradient, and the glasses in the method's own check against measurements with the direct forces. The optical permittivity is from r²SCAN in VASP.", "check_against_measurements": {"summary": "This method failed its check, against internal photoemission from one group on 12 channels and photoemission from seven groups on silicon. Between channels, a change in the insulator's conduction edge over the channel's valence edge was 0.68 eV off (root mean square), where 0.5 was allowed and predicting no change gives 0.70. A change of insulator was 0.69 eV off for electrons, against 0.64, and 0.87 for holes, against 0.92. Without silica, both were about twice as far off as predicting no change. Against internal photoemission, the conduction edges of insulators other than silica lay 0.5 eV too low on silicon, on average, and 0.5 eV too high on germanium. Barriers for holes were 0.7 eV too high on average, and Al₂O₃'s and HfO₂'s on silicon 0.9 to 2.3 eV too high. Nine of the alloy channels weren't compared, SiGe among them. The channel's gap, which the barrier for electrons subtracts, is unchecked, as are the density, the permittivity and the bonds.", "properties": {}}, "caveats": ["By our own rule, a cell is partly crystallised if its cations' strongest Bragg peak is over half a perfect crystal's. Glassy ones have 0.15 to 0.4 of it, and some lie between.", "The hybrid's gaps of these glasses can miss those of real films by about 2 eV either way. Silica's is 9.9 eV against a measured 8.9 (Afanas'ev and Stesmans, 2000)."], "quench_ps": 14.1, "partly_crystallised": false, "density_g_cm3": 3.296, "optical_permittivity_zz": 3.465, "gap_ev": {"r2scan": 4.742, "hse06": 6.026, "dielectric_dependent_pbe0": 7.195, "dielectric_dependent_pbe0_with_vibrations": 6.878}, "cations": {"Sc": {"anions_around": 5.964, "median_bond_angstrom": 2.116}, "Si": {"anions_around": 4.083, "median_bond_angstrom": 1.631}}, "largest_force_left_ev_angstrom": 0.052, "structure_from_learned_potential": {"lattice_angstrom": [[11.035, 0.0, 0.0], [0.0, 11.035, 0.0], [0.0, 0.0, 11.035]], "sites_fractional": [["O", 0.1881, 0.4728, 0.8626], ["O", 0.7734, 0.4061, 0.1132], ["O", 0.51, 0.9214, 0.5592], ["O", 0.5442, 0.2696, 0.754], ["O", 0.013, 0.9914, 0.0804], ["O", 0.2614, 0.866, 0.4832], ["Si", 0.6025, 0.8682, 0.8189], ["Si", 0.1241, 0.5269, 0.9844], ["Sc", 0.1081, 0.7587, 0.3909], ["O", 0.4441, 0.5215, 0.1578], ["Sc", 0.669, 0.399, 0.445], ["O", 0.8252, 0.174, 0.8222], ["O", 0.596, 0.8306, 0.3157], ["Si", 0.9492, 0.6478, 0.6418], ["Si", 0.4404, 0.3503, 0.8249], ["O", 0.2956, 0.6256, 0.631], ["Sc", 0.2563, 0.5778, 0.2517], ["Si", 0.4504, 0.0798, 0.2132], ["O", 0.6341, 0.658, 0.1148], ["O", 0.2663, 0.3902, 0.2921], ["Sc", 0.9638, 0.0552, 0.2505], ["Sc", 0.227, 0.2265, 0.6249], ["Sc", 0.111, 0.2859, 0.3202], ["O", 0.8977, 0.1991, 0.1348], ["O", 0.1424, 0.1204, 0.2467], ["O", 0.6657, 0.5659, 0.8842], ["Sc", 0.3397, 0.8839, 0.9348], ["O", 0.9382, 0.9872, 0.8294], ["O", 0.7978, 0.325, 0.5551], ["O", 0.7562, 0.2796, 0.3205], ["Sc", 0.8166, 0.5248, 0.9952], ["O", 0.3104, 0.2692, 0.8089], ["O", 0.2263, 0.8415, 0.7762], ["O", 0.7303, 0.8151, 0.5365], ["Si", 0.6789, 0.9384, 0.2637], ["O", 0.4329, 0.4894, 0.7784], ["Sc", 0.0577, 0.7953, 0.0761], ["O", 0.8278, 0.4386, 0.7968], ["O", 0.8533, 0.7068, 0.033], ["Sc", 0.7274, 0.2966, 0.7165], ["O", 0.722, 0.5439, 0.3488], ["O", 0.2247, 0.0575, 0.9017], ["O", 0.6482, 0.4946, 0.6445], ["Si", 0.8443, 0.32, 0.2077], ["Sc", 0.2105, 0.0459, 0.0962], ["Sc", 0.3304, 0.9346, 0.6504], ["Sc", 0.5012, 0.5735, 0.9864], ["O", 0.3255, 0.3914, 0.5668], ["O", 0.9603, 0.3984, 0.2672], ["O", 0.7214, 0.1225, 0.6355], ["Si", 0.2164, 0.2041, 0.9045], ["O", 0.2313, 0.2125, 0.4449], ["Sc", 0.4518, 0.5358, 0.5961], ["Sc", 0.54, 0.1219, 0.6093], ["O", 0.1162, 0.6715, 0.956], ["O", 0.7506, 0.8843, 0.1461], ["O", 0.5942, 0.0521, 0.2286], ["O", 0.4985, 0.4706, 0.415], ["O", 0.7911, 0.9971, 0.3474], ["O", 0.7131, 0.9525, 0.779], ["O", 0.1465, 0.5775, 0.4096], ["O", 0.8266, 0.6605, 0.7245], ["Sc", 0.0592, 0.9279, 0.7079], ["Sc", 0.5524, 0.6159, 0.2893], ["O", 0.9277, 0.5513, 0.5359], ["O", 0.4717, 0.9366, 0.8122], ["O", 0.2072, 0.491, 0.0964], ["O", 0.6352, 0.8168, 0.9512], ["Si", 0.8204, 0.0449, 0.7343], ["O", 0.9992, 0.7817, 0.5985], ["Sc", 0.4225, 0.8415, 0.3921], ["Si", 0.731, 0.5506, 0.7521], ["O", 0.9261, 0.7348, 0.3642], ["Si", 0.7205, 0.7662, 0.0616], ["O", 0.9762, 0.1768, 0.3931], ["O", 0.2382, 0.2378, 0.0444], ["O", 0.9891, 0.4687, 0.9774], ["O", 0.5167, 0.6958, 0.5034], ["Sc", 0.0227, 0.4051, 0.7905], ["O", 0.0914, 0.3486, 0.6366], ["O", 0.124, 0.7116, 0.2181], ["Sc", 0.9462, 0.122, 0.9581], ["O", 0.5893, 0.7566, 0.7205], ["Sc", 0.8788, 0.8752, 0.4716], ["O", 0.3834, 0.7007, 0.9258], ["O", 0.38, 0.6989, 0.3009], ["O", 0.3986, 0.0285, 0.0855], ["O", 0.0613, 0.5872, 0.7165], ["O", 0.4316, 0.2253, 0.2317], ["Sc", 0.3567, 0.359, 0.1242], ["Sc", 0.1724, 0.5045, 0.5706], ["Sc", 0.8166, 0.1709, 0.4681], ["Sc", 0.8995, 0.56, 0.3615], ["O", 0.0453, 0.9356, 0.3721], ["Sc", 0.2511, 0.6488, 0.8039], ["O", 0.1584, 0.0403, 0.6144], ["O", 0.3708, 0.0097, 0.3203], ["O", 0.074, 0.2343, 0.8707], ["O", 0.2184, 0.8709, 0.0642], ["O", 0.9035, 0.0097, 0.61], ["Si", 0.5947, 0.7962, 0.5766], ["Sc", 0.1957, 0.0334, 0.4178], ["O", 0.3694, 0.1074, 0.6317], ["Sc", 0.3951, 0.3137, 0.4077], ["O", 0.5545, 0.2398, 0.48], ["O", 0.4622, 0.374, 0.9689]]}, "structure_after_r2scan": {"lattice_angstrom": [[10.886, -0.046, -0.161], [-0.046, 10.945, -0.026], [-0.161, -0.026, 11.215]], "sites_fractional": [["O", 0.191, 0.4674, 0.867], ["O", 0.7668, 0.4041, 0.1058], ["O", 0.5134, 0.9227, 0.5634], ["O", 0.5461, 0.2702, 0.7529], ["O", 0.0097, 0.99, 0.077], ["O", 0.2629, 0.8641, 0.4826], ["Si", 0.6031, 0.8788, 0.8199], ["Si", 0.1283, 0.5243, 0.9848], ["Sc", 0.1102, 0.7575, 0.3879], ["O", 0.4531, 0.5192, 0.1567], ["Sc", 0.6636, 0.396, 0.4296], ["O", 0.8301, 0.1871, 0.8132], ["O", 0.5973, 0.8237, 0.317], ["Si", 0.9528, 0.6509, 0.649], ["Si", 0.4421, 0.348, 0.8245], ["O", 0.2907, 0.6234, 0.6293], ["Sc", 0.2514, 0.5726, 0.2544], ["Si", 0.4508, 0.077, 0.2168], ["O", 0.6321, 0.6682, 0.1087], ["O", 0.2662, 0.3852, 0.287], ["Sc", 0.9595, 0.0483, 0.2466], ["Sc", 0.2261, 0.2249, 0.6236], ["Sc", 0.1079, 0.2831, 0.3119], ["O", 0.8939, 0.1973, 0.1331], ["O", 0.1414, 0.1153, 0.2445], ["O", 0.6687, 0.5742, 0.8864], ["Sc", 0.3363, 0.8799, 0.936], ["O", 0.9268, 0.9887, 0.8325], ["O", 0.7976, 0.3371, 0.5409], ["O", 0.7493, 0.2769, 0.3105], ["Sc", 0.8205, 0.5236, 0.9946], ["O", 0.3114, 0.2615, 0.8085], ["O", 0.2257, 0.8374, 0.7765], ["O", 0.7339, 0.8149, 0.5415], ["Si", 0.6808, 0.9335, 0.269], ["O", 0.4298, 0.4873, 0.7772], ["Sc", 0.0548, 0.7907, 0.0738], ["O", 0.8279, 0.4439, 0.7975], ["O", 0.858, 0.7085, 0.0365], ["Sc", 0.7272, 0.3093, 0.7015], ["O", 0.7226, 0.5441, 0.343], ["O", 0.2192, 0.0514, 0.8999], ["O", 0.6457, 0.4984, 0.6512], ["Si", 0.8382, 0.319, 0.202], ["Sc", 0.2077, 0.0441, 0.0949], ["Sc", 0.3276, 0.9323, 0.6511], ["Sc", 0.5029, 0.5709, 0.9861], ["O", 0.3214, 0.3901, 0.5648], ["O", 0.9555, 0.3985, 0.2641], ["O", 0.7306, 0.1352, 0.624], ["Si", 0.2167, 0.1997, 0.9037], ["O", 0.2227, 0.2135, 0.4446], ["Sc", 0.4493, 0.5337, 0.5955], ["Sc", 0.5441, 0.1185, 0.6123], ["O", 0.1173, 0.6689, 0.9559], ["O", 0.7582, 0.8841, 0.1558], ["O", 0.5959, 0.0473, 0.2317], ["O", 0.4935, 0.4716, 0.4136], ["O", 0.7917, 0.9951, 0.3549], ["O", 0.6954, 0.9785, 0.7673], ["O", 0.1364, 0.5693, 0.4052], ["O", 0.83, 0.6658, 0.728], ["Sc", 0.0596, 0.9331, 0.7198], ["Sc", 0.5548, 0.6182, 0.2825], ["O", 0.9355, 0.5539, 0.5424], ["O", 0.4659, 0.9359, 0.815], ["O", 0.2145, 0.4904, 0.0956], ["O", 0.6535, 0.8369, 0.9494], ["Si", 0.8204, 0.0556, 0.7303], ["O", 0.0034, 0.7852, 0.6083], ["Sc", 0.4244, 0.8379, 0.3971], ["Si", 0.7308, 0.5583, 0.7567], ["O", 0.9263, 0.7335, 0.3734], ["Si", 0.7259, 0.7725, 0.0614], ["O", 0.9737, 0.1757, 0.3843], ["O", 0.2427, 0.2338, 0.0416], ["O", 0.9917, 0.4633, 0.9798], ["O", 0.5146, 0.6972, 0.5128], ["Sc", 0.0222, 0.4007, 0.7935], ["O", 0.089, 0.3456, 0.6425], ["O", 0.1187, 0.7081, 0.2179], ["Sc", 0.9392, 0.1245, 0.9579], ["O", 0.5963, 0.7624, 0.7265], ["Sc", 0.8841, 0.8769, 0.4799], ["O", 0.3857, 0.6984, 0.9264], ["O", 0.3778, 0.6945, 0.3053], ["O", 0.3976, 0.0267, 0.0895], ["O", 0.0646, 0.5856, 0.7236], ["O", 0.4339, 0.2234, 0.236], ["Sc", 0.3632, 0.3565, 0.1245], ["Sc", 0.1619, 0.5025, 0.5697], ["Sc", 0.8161, 0.1757, 0.4602], ["Sc", 0.9045, 0.5575, 0.3685], ["O", 0.0455, 0.9346, 0.3719], ["Sc", 0.2514, 0.6428, 0.8011], ["O", 0.159, 0.0364, 0.6181], ["O", 0.3727, 0.0069, 0.3222], ["O", 0.0725, 0.2316, 0.8727], ["O", 0.2174, 0.8679, 0.064], ["O", 0.9076, 0.0125, 0.6158], ["Si", 0.5984, 0.7974, 0.5839], ["Sc", 0.1985, 0.0325, 0.4163], ["O", 0.3699, 0.1063, 0.6209], ["Sc", 0.3908, 0.3113, 0.41], ["O", 0.5539, 0.2389, 0.4827], ["O", 0.4646, 0.3722, 0.9671]]}, "run_times": ["r²SCAN and HSE06 on the channel's crystal in our DFT code (8 atoms): 26 s on 16 vCPUs (Intel Xeon).", "melt and quench of the insulator on the channel with PET-MAD, 10 runs (226 atoms): 924 to 1,342 s each on 16 vCPUs (AMD EPYC).", "r²SCAN relaxation of the stack in our DFT code, 10 runs (226 atoms): 119 to 184 s each on 16 vCPUs (AMD EPYC, Intel Xeon).", "melt, quench and vibrations of the glass with PET-MAD, on its energy's gradient, 6 runs (106 atoms): 4,862 to 5,026 s each on 4 vCPUs (AMD EPYC).", "r²SCAN relaxation of the glass in our DFT code, 6 runs (106 atoms): 108 to 220 s each on 16 vCPUs (AMD EPYC, Intel Xeon).", "levels of the glass in our DFT code, once with HSE06 and twice with dielectric-dependent PBE0, 6 runs (106 atoms): 182 to 493 s each on 16 vCPUs (AMD EPYC, Intel Xeon)."]}